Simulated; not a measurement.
{"formula": "CaIrGe2", "space_group": "Immm", "property": "Bader charges", "method": {"name": "r²SCAN, with Bader's analysis of the density", "program": "our DFT code", "known_error": "In our tests on over 100 crystals, our DFT code's and VASP's mean charges of an element differed by 0.01 e in the median, and by about 0.3 e at most, in perchlorates, where our DFT code's match a calculation with all the electrons."}, "notes": ["Sites are numbered by element in the order of the structure's list, and are given only where an element's atoms differ by 0.05 e or more.", "A Bader charge is not an oxidation state: in a salt it's usually smaller, and in an alloy it also counts how the atoms share the space.", "Our own script averages the atoms' charges, and gives any maximum of the density on a bond between two like atoms of a non-metal or metalloid to those atoms.", "Electrons between the atoms, as in an electride, count as an atom's unless the density has a maximum there.", "The values leave out spin–orbit coupling."], "caution": "The crystal's structure or ground state is in some doubt; see the notes after the results.", "values": {"mean_charges_e": {"Ca": 1.4, "Ir": -1.26, "Ge": -0.07}, "charges_of_unlike_sites_e": {"Ca1": 1.45, "Ca2": 1.36, "Ge1": -0.07, "Ge2": -0.41, "Ge3": 0.09}, "mean_basin_volumes_Å3": {"Ca": 13.2, "Ir": 24.4, "Ge": 19.9}}, "structure": {"cell": {"a": 4.381, "b": 8.864, "c": 15.951}, "sites": [["Ca", "4g", 0, 0.2444, 0], ["Ca", "4i", 0, 0, 0.2056], ["Ir", "8l", 0, 0.2499, 0.3524], ["Ge", "4i", 0, 0, 0.4189], ["Ge", "4j", 0.5, 0, 0.0793], ["Ge", "8l", 0, 0.3483, 0.1988]], "relaxed_in": "r²SCAN", "starting_structure": "a calculated one from the Open Quantum Materials Database"}, "ground_state": {"method": "r²SCAN", "program": "our DFT code", "energy_above_hull_meV_per_atom": 23, "magnetic_order": "none"}, "notes_on_the_results": {"notes": ["The remaining notes are on the crystal's structure and ground state.", "Learned potentials relaxed some other structures of this formula and put them higher, and DFT didn't calculate them, so one may still be lower."]}, "run_times": {"this_property": ["Our DFT code, r²SCAN single point with Bader charges (16 atoms, 288 k-points): 26 s on 16 vCPUs (Intel Xeon)."]}}